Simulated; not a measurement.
{"formula": "MgHg2CdTe4", "space_group": "I-42m", "property": "point defect", "of": {"defect": "In on Cd's site"}, "method": {"name": "HSE06 supercell at one k-point, with the atoms held where r²SCAN+rVV10 left them after a search in PBEsol, and corrected for its size", "program": "VASP 6.6.1, with our DFT code for the band gap and the permittivities, and pydefect 0.10.1 for the correction", "known_error": "Twenty donors' levels were 0.13 eV from measured ones on average, but the eight deeper than 0.1 eV were 0.3 off and the worst 1.2."}, "notes": ["Charges from +1 to −1 were calculated, in a supercell of 48 atoms whose images lie 12.2 Å apart. There, at one mean-value k-point, away from Γ, VASP relaxed nine defect structures with PBEsol, and then, with r²SCAN+rVV10, the best at each charge that the defect held. A relaxation stops, often at its first step in the second functional, once it is predicted to gain under 4 meV more in the first or 8 meV in the second, and that gain is counted. One that runs out of steps may have up to 50 meV left. The size correction (after Kumagai and Oba) uses a static permittivity of 13.0 to 15.5 by axis.", "Only the nearest neighbours are listed, so longer bonds may be left out.", "A shallow level's depth isn't the hybrid's own, since the model takes its mass and permittivity from the study in r²SCAN.", "The remaining notes are on the crystal's structure and ground state.", "The ground state's two gaps alone don't show whether spin–orbit coupling has inverted the bands.", "Without spin–orbit coupling, a narrow gap in r²SCAN+rVV10 of a compound of Sb, Te, Hg or Tl can be too wide as well as too narrow.", "With spin–orbit coupling a gap in r²SCAN+rVV10 is usually too narrow, unless the bands are inverted, so it needn't be nearer the real one than the gap without."], "values": {"host_band_gap_eV": 1.11, "stable_charges": [1, 0], "transition_levels": [{"charges": "+1/0", "above_valence_band_eV": 1.11, "below_conduction_band_eV": 0.0, "kind": "shallow donor"}]}, "structure": {"cell": {"a": 6.513, "c": 12.954}, "sites": [["Mg", "2a", 0, 0, 0], ["Hg", "4d", 0, 0.5, 0.25], ["Cd", "2b", 0, 0, 0.5], ["Te", "8i", 0.2475, 0.2475, 0.1231]], "relaxed_in": "r²SCAN+rVV10", "starting_structure": "a calculated one from the Alexandria database"}, "ground_state": {"method": "r²SCAN+rVV10", "program": "our DFT code", "energy_above_hull_meV_per_atom": 11, "magnetic_order": "none"}, "notes_on_the_results": {"notes": ["VASP then ran HSE06 on two of the defect's structures and on the perfect cell, with the atoms held. Those are the states that were stable in r²SCAN or might become so, and the hybrid hasn't tested any other charge. The valence-band top is the perfect cell's highest level, moved by r²SCAN's step from its k-point to the true top, and the gap of 1.1 eV is HSE06's by our DFT code. These values leave out spin–orbit coupling, which narrows the ground state's gap by 0.24 eV.", "As the Fermi level rises through the gap, the defect's charge goes from +1 to 0. (+1/0) is shallow: no deeper state of its electron was found, and a hydrogen-like model with a calculated band mass of 0.093 free-electron masses binds it by under 0.01 eV. No negative state was found to be stable in the gap.", "Counting from the valence-band top, the study from r²SCAN+rVV10's energies, in the same gap, has (+1/0) shallow, under 0.01 eV from the conduction-band bottom by a hydrogen-like model.", "At a charge of +1, it has 4 Te at 2.83 Å, where Cd had 4 Te at 2.82 Å.", "At a charge of −1 the extra electrons spread widely from each of the search's usual starting structures that settled in PBEsol, whose conduction band lies too low. So two distorted starting structures were relaxed again at a k-point where that band lies 0.48 eV higher. The lowest structure that kept those electrons localised was relaxed in r²SCAN+rVV10 at the usual k-point, and kept them there too."]}, "run_times": {"this_property": ["Our DFT code, r²SCAN single point, 2 runs (8 atoms): 9 s (32 k-points) and 15 s (147 k-points) on 4 vCPUs (AMD EPYC).", "Our DFT code, r²SCAN single point with band energies, 3 runs (8 atoms, 75 k-points): from 11 s (bands at 3 k-points) to 27 s (bands at 61 k-points) on 4 vCPUs (AMD EPYC), summing to 50 s.", "Our DFT code, HSE06 single point (8 atoms, 75 k-points): 44 s on 16 vCPUs (AMD EPYC).", "Our DFT code, r²SCAN DFPT Γ-point phonons, permittivity and Born charges with their ground state (8 atoms, 147 k-points, further k-points of its own for the field's response): 89 s on 16 vCPUs (AMD EPYC).", "pydefect, finite-size charge corrections, 10 runs: 2 to 4 s each on 4 vCPUs, summing to 26 s.", "Its runs, timed or not, include those on the perfect crystal, and the semilocal search for the defect's structures."]}}